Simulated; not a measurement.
{"formula": "Cd5Te4Se", "space_group": "P3m1", "property": "band gap", "method": {"name": "HSE06, without phonons or spin–orbit coupling, but for the values that name the coupling", "program": "dft", "known_error": "In our tests on 150 semiconductors to which it gave 1 to 4 eV, HSE06 missed the measured gap by 0.3 eV on average, and was up to about 1 eV too narrow in ionic ones."}, "notes": ["The change that spin–orbit coupling makes to the gap is from HSE06 made self-consistent with it.", "HSE06's band edges weren't searched for again with the coupling, so its gap with that may really be narrower.", "In our tests on 16 gaps under 4 eV, HSE06 with the coupling was 0.2 eV narrower than measured on average, and it can be 1 eV narrower in an ionic crystal."], "caution": "The crystal's structure or ground state is in some doubt; see the notes after the results.", "structure": {"cell": {"a": 4.546, "c": 37.244}, "sites": [["Cd", "1a", 0, 0, 0], ["Cd", "1a", 0, 0, 0.1928], ["Cd", "1a", 0, 0, 0.3853], ["Cd", "1a", 0, 0, 0.5902], ["Cd", "1a", 0, 0, 0.795], ["Cd", "1b", "1/3", "2/3", 0.0901], ["Cd", "1b", "1/3", "2/3", 0.2829], ["Cd", "1b", "1/3", "2/3", 0.4877], ["Cd", "1b", "1/3", "2/3", 0.6926], ["Cd", "1b", "1/3", "2/3", 0.8973], ["Te", "1a", 0, 0, 0.1167], ["Te", "1a", 0, 0, 0.3096], ["Te", "1a", 0, 0, 0.5144], ["Te", "1a", 0, 0, 0.7192], ["Te", "1a", 0, 0, 0.9239], ["Te", "1b", "1/3", "2/3", 0.412], ["Te", "1b", "1/3", "2/3", 0.6168], ["Te", "1b", "1/3", "2/3", 0.8216], ["Se", "1b", "1/3", "2/3", 0.019], ["Se", "1b", "1/3", "2/3", 0.2118]], "relaxed_in": "r²SCAN+rVV10", "starting_structure": "a calculated one from the Alexandria database"}, "values": {"band_gap_eV": 1.17, "gap_type": "direct", "valence_top_at": "Γ", "conduction_bottom_at": "Γ", "least_direct_gap_eV": 1.17, "band_gap_with_spin_orbit_eV": 0.87, "least_direct_gap_with_spin_orbit_eV": 0.87}, "measured": ["Measured on Cd5Te4Se (alloy, F-43m): band gap 1.43 eV (photoluminescence)."], "ground_state": {"method": "r²SCAN+rVV10", "program": "dft", "energy_above_hull_meV_per_atom": 14, "band_gap_eV": 0.77, "band_gap_with_spin_orbit_eV": 0.52, "magnetic_order": "none"}, "notes_on_the_results": {"notes": ["The remaining notes are on the crystal's structure and ground state.", "The ground state's band edges weren't searched for again with spin–orbit coupling, so its gap with that may be too wide."]}, "run_times": {"this_property": ["HSE06 single point with band energies (20 atoms, 36 k-points, bands at 1 k-point): 1.7 min on 32 vCPUs (AMD EPYC).", "HSE06 single point (20 atoms, 16 k-points): 48 s on 16 vCPUs (AMD EPYC).", "HSE06+SOC single point (20 atoms, 16 k-points): 3.3 min on 32 vCPUs (AMD EPYC).", "Together these used 2.9 vCPU-hours."]}}